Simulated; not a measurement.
{"formula": "V12Al3Ge", "space_group": "Pmmm", "property": "magnetic ground state among collinear orders", "method": {"name": "r²SCAN", "program": "dft", "known_error": "On metals of V to Ni other than oxides and halides in our tests, it told rightly whether a magnet has a net moment or is an antiferromagnet in 82 of 96, made strong magnets' net moments 14% too large on average, and gave moments to 13 of 22 that have no magnetic order. Its competing phases and elements may have used any of our builds. Put on one zero, their energies agreed within 0.13 meV per atom in nine of ten, but about one magnetic run in fifty ended in another state."}, "notes": ["The moments are spins alone, and a site's is that within a sphere whose radius is about 0.4 of its atom's shortest bond.", "A label such as V1 counts that element's sites, in the structure's order.", "Plain r²SCAN's moments in the antiferromagnetic metals that we tested were about right where the measured ones are large, but 1 to 2 μB too high where those are about 2 μB or less. Plain r²SCAN also gives moments, small or large, to many metals that have no magnetic order."], "caution": "Some of these results are doubtful; see the notes after them.", "values": {"magnetic_order": "antiferromagnetic", "kind_of_order_is_decided_in_this_method": true, "net_moment_μB_per_formula_unit": 0.0, "site_moments_μB": {"V1": [1.14, -1.14], "V2": [0.79, -0.79], "V3": [1.06, -1.06], "V4": [0.7, -0.7]}, "list_of_orders": [{"order": "the ground state's order (spins opposed in all of the V1–V1 pairs at 2.34 Å, all of the V2–V2 pairs at 2.35 Å, all of the V3–V4 pairs at 2.38 Å and all of the V1–V2 pairs at 4.82 Å)", "energy_meV_per_magnetic_atom": -1.7}, {"order": "spins opposed in all of the V1–V1 pairs at 2.34 Å, all of the V2–V2 pairs at 2.35 Å and all of the V1–V2 pairs at 4.82 Å (0.9 μB on only 1/3 of the V)", "energy_meV_per_magnetic_atom": -1.1}, {"order": "parallel spins (0.3 μB on V)", "energy_meV_per_magnetic_atom": 0}]}, "structure": {"cell": {"a": 4.787, "b": 4.79, "c": 9.639}, "sites": [["V", "2m", 0, 0.2495, 0], ["V", "2n", 0, 0.251, 0.5], ["V", "2s", 0.5, 0, 0.1272], ["V", "2s", 0.5, 0, 0.3745], ["V", "4x", 0.2521, 0.5, 0.2538], ["Al", "1f", 0.5, 0.5, 0], ["Al", "2q", 0, 0, 0.2523], ["Ge", "1h", 0.5, 0.5, 0.5]], "relaxed_in": "r²SCAN", "starting_structure": "a calculated one from the Alexandria database"}, "ground_state": {"method": "r²SCAN", "program": "dft", "energy_above_hull_meV_per_atom": 78}, "notes_on_the_results": {"notes": ["By their coarse meshes of k-points, the list's energies can be several meV off.", "Spins are opposed in all of the V3–V4 pairs at 2.38 Å and in all of the V2–V2 pairs at 2.39 Å.", "This is the lowest state found from 24 collinear starts. The list's distances and energies, per magnetic atom, are from rougher runs with fewer k-points, on one structure close to the final one. With the two compared states relaxed and with the full k-points, this state lies 5.2 meV per magnetic atom below parallel spins. The list leaves out further states, from +8.9 up. The atoms that count as magnetic here are 2/3 of the V.", "In its magnetic order, a distortion strains the crystal by up to 0.5% and shifts atoms by up to 0.08 Å, which is averaged out in the structure that is given."]}}